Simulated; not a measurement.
{"material": "amorphous Si₅₂Al₄₈ oxide", "nominal_atomic_percent": {"Al": 17.39, "O": 63.77, "Si": 18.84}, "how_its_cells_were_made": "The learned potential PET-MAD-S 1.6 cooled 6 melts of about 101 atoms (starting temperature 3700 to 4500 K) at 81 to 99 K/ps, with its pressure corrected to DFT's, to 45% of their starting temperature, and then to 300 K in a few ps. VASP, in r²SCAN+rVV10 without spin, then relaxed each glass's atoms and volume at 0 K. Springs kept the hot anions from pairing. So fast a quench leaves more disorder than a real glass has, and the composition may really crystallise or unmix.", "cell": "Number 3 of 6. One cell's values scatter about the glass's.", "atoms_in_the_cell": {"Al": 16, "O": 62, "Si": 19}, "structure": {"method": "A learned potential's quench, last relaxed in r²SCAN+rVV10 by our DFT code.", "cubic_cell_side_angstrom": 10.892, "positions_angstrom": {"Al": [[1.77, 3.77, 5.61], [2.5, 10.58, 1.79], [3.72, 2.74, 1.14], [6.21, 3.8, 10.87], [1.03, 3.48, 2.82], [4.72, 8.3, 2.19], [3.88, 6.86, 7.88], [8.24, 7.17, 3.65], [3.16, 8.95, 6.48], [7.93, 9.59, 4.7], [1.6, 0.45, 4.79], [5.7, 7.87, 5.26], [4.21, 5.69, 1.16], [7.36, 6.01, 0.97], [8.85, 3.44, 10.23], [3.64, 2.33, 4.16]], "O": [[9.84, 3.96, 8.94], [1.23, 7.12, 2.94], [7.95, 9.94, 0.32], [3.03, 1.13, 1.08], [3.1, 4.5, 0.55], [0.06, 6.17, 8.02], [8.08, 2.06, 7.17], [4.09, 9.92, 2.57], [3.43, 7.23, 1.56], [3.33, 9.0, 4.77], [5.59, 3.04, 1.55], [5.56, 8.33, 0.71], [2.8, 3.01, 2.75], [5.28, 1.81, 3.75], [6.16, 3.89, 6.85], [3.64, 9.54, 10.11], [3.68, 3.67, 5.44], [2.27, 7.65, 7.43], [0.66, 4.29, 1.32], [7.91, 4.45, 0.44], [5.55, 1.73, 8.03], [5.32, 7.4, 3.56], [9.51, 0.4, 2.26], [1.4, 10.28, 6.16], [7.89, 10.55, 6.13], [10.43, 2.64, 2.96], [8.38, 7.34, 0.67], [1.07, 4.76, 4.21], [1.35, 6.59, 0.29], [4.38, 7.14, 9.49], [4.71, 2.93, 10.3], [5.81, 9.74, 4.67], [9.75, 6.37, 3.77], [3.39, 0.57, 4.56], [7.51, 7.84, 5.14], [3.35, 1.09, 9.3], [1.08, 10.67, 3.18], [9.32, 2.23, 0.46], [5.74, 5.52, 0.33], [9.72, 9.72, 4.34], [8.05, 0.03, 8.79], [5.45, 5.82, 5.28], [7.19, 3.26, 9.34], [1.34, 10.35, 8.8], [7.16, 6.07, 2.76], [7.8, 2.2, 2.69], [7.83, 8.77, 2.82], [1.63, 2.2, 4.87], [4.68, 7.89, 6.69], [4.48, 5.17, 2.77], [1.39, 4.53, 9.56], [3.94, 5.23, 7.39], [0.95, 3.94, 7.06], [10.13, 8.98, 1.76], [5.93, 0.58, 10.34], [3.67, 10.16, 7.55], [6.2, 9.12, 9.29], [10.15, 0.41, 7.35], [10.72, 8.68, 7.42], [1.79, 9.14, 1.18], [0.72, 6.96, 5.54], [6.44, 4.08, 3.92]], "Si": [[0.3, 4.59, 8.37], [4.88, 1.52, 9.5], [4.84, 4.6, 6.24], [4.31, 10.15, 4.2], [6.78, 2.75, 7.81], [4.93, 8.52, 10.11], [7.06, 10.35, 9.92], [8.55, 8.81, 1.31], [0.42, 6.32, 4.09], [0.66, 7.33, 7.11], [6.34, 2.76, 3.01], [2.96, 10.46, 8.95], [9.29, 1.98, 2.05], [1.8, 7.59, 1.49], [0.41, 10.2, 7.47], [8.52, 0.49, 7.31], [1.54, 4.97, 0.2], [5.75, 5.58, 3.62], [10.37, 10.13, 2.93]]}}, "density": {"method": "The volume that VASP's r²SCAN+rVV10 gave after the learned potential's quench.", "known_error": "It was 4% from the measured density (root mean square) in 45 oxide glasses and dense films.", "g_per_cm3": 2.51}, "thermal_conductivity": {"method": "Calculated by the harmonic theory of Allen and Feldman, in r²SCAN+rVV10 without spin, by our plane-wave PAW DFT code. That relaxed the cell's atoms again at its volume, to 0.003 eV/Å, and found its force constants by perturbation theory, at 500 eV and Γ. They were interpolated to 4×4×4 wavevectors, with the long-ranged forces of the Born charges. A mode's diffusivity sums its couplings to the others by the heat flux, and we gave that sum's delta function a Gaussian's standard deviation of 1.6 meV, which is four spacings of the lower half of the modes. The modes have Bose–Einstein statistics, and the structure is frozen at every temperature. Anharmonicity, the long free paths of sound waves, any electrons' heat and a film's interfaces are left out.", "known_error": "It usually reads low, and it failed its check on films. For about 55 bulk oxide glasses at room temperature, it gave a median 0.8 of the measured value, and 0.65 to 1.1 for eight in ten. About a quarter of those were measured as diffusivities, which we multiplied by our own heat capacities. For 19 oxide and nitride films the median was 0.8 too, but that range was 0.5 to 1.6, and it predicted the changes between one laboratory's films no better than assuming none. In–Zn and In–Ga–Zn oxides read 0.45 to 0.75, and no oxide of Hf or Zr could be checked. Other temperatures are nearly unchecked, and the cold values can be much lower still, as Si₃N₄'s was at 100 K.", "at_300_k_w_per_m_k": 0.957, "along_x_y_and_z_at_300_k_w_per_m_k": [0.975, 0.933, 0.963], "by_temperature_w_per_m_k": {"100 K": 0.424, "150 K": 0.622, "200 K": 0.768, "250 K": 0.876, "300 K": 0.957, "400 K": 1.07, "500 K": 1.13, "600 K": 1.18}}, "dielectric_response": {"method": "Perturbation theory in r²SCAN+rVV10 by our DFT code, on a shifted 2×2×2 mesh, with the ions' part from the harmonic modes at Γ. One soft mode can dominate that part in a cell.", "known_error": "These weren't themselves checked against measurements. In 356 oxide cells both constants were a median 2% above those of a method in VASP, whose static constant erred by about 25% against measured oxides. That one was 1.6 to 1.8 times too high for five of nine films with much La or Zr, and only 0.4 to 0.6 of the four highest measured constants, those of Nb₂O₅, SrTa₂O₆, LaLuO₃ and a bismuth borate.", "electronic_dielectric_constant": 2.36, "static_dielectric_constant": 5.42, "mean_born_charges_e": {"Al": 2.68, "O": -1.67, "Si": 3.2}}, "run_times": ["r²SCAN+rVV10 relaxation, perturbation theory with a field and Allen–Feldman sums in our DFT code (97 atoms): 413 s on 16 vCPUs (AMD EPYC)."]}